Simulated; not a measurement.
{"material": "amorphous SiO₂/largely crystalline HfO₂ with an oxide layer of Ho, at 3.6×10¹⁴ cations/cm²", "family": "thinner and thicker dipole layers between amorphous silica and largely crystalline hafnia", "design": {"dopant": "Ho", "codopant": null, "share": 50, "cations": 4}, "added_cations_1e14_per_cm2": {"Ho": 3.63}, "method": "Learned potentials made this structure. NEP89 quenched the two films, and PET-MAD relaxed them, and then, with every mass set to 25 u, melted the middle of the stack at 5000 K, held it at 3200 K for 4.5 ps, cooled it to 1400 K in 9 ps and then to 100 K, and relaxed it. r²SCAN in our DFT code at 500 eV (PAW, Γ point, dipole correction) then relaxed it for up to 12 steps, towards 0.12 eV/Å. Atoms tagged 0 stayed where the potentials put them, and those tagged 2 moved as one body. The undoped stacks' and crystalline oxides' values were calculated beforehand in our DFT code, with the same PAW files. A threshold shift is the vacuum step of a blank, which is the same stack with a layer of HfO₂, less this stack's. The learned potential is poor for open 4f shells, so it melted Y in place of Ho, and only the DFT relaxation tells the two apart. There Ho is trivalent, with its 4f electrons held in the core, so their levels are left out of the gap. The blank's layer has as many cations as this one. What HSE06 adds to the blank is taken from a blank with eight. No cell was tested for whether bonds still join the silica to the hafnia.", "check_against_measurements": "At this dose the method failed its check. With La, Al and Y, mean shifts from the blank were 0.165 V off, where predicting no shift gives 0.166, though the three came out in the measured order. From the stack with no layer, which wasn't the check's zero, they were 0.05 V off. The measured values were interpolated or scaled from other doses, and the other elements and quantities are unchecked at this one. No measured shift was compared for Ho.", "limits": "There is no silicon channel, gate metal or fixed charge, and the layer was put at the interface by hand. The potentials have no explicit long-range electrostatics. PET-MAD's energies favour large dipoles more than r²SCAN's do, so it probably exaggerates differences between layers. The slab's free faces can set its gap. The melt's height is fixed by an assumed volume for each oxide, which the added thickness mostly repeats.", "note": "This is one small glass. Its step scatters from glass to glass by 0.6 to 1.2 V, depending on the layer, so only the mean of many is a prediction. A state's shares are as our DFT code divides it among the atoms, and another division would give other shares.", "caution": "Some of these results are doubtful; see the notes after them.", "zero_of_the_shifts": "The blank only adds HfO₂ to HfO₂, which should shift nothing, yet its vacuum step lies 0.21 ± 0.05 V from that of the stack with no layer, for an unknown cause. So the zero of these shifts is unsure by about that much, and those from the blank were mostly more negative than the measured ones. This layer's mean shift is negative from the blank and positive from the stack with no layer, so the calculation doesn't show which way it moves a threshold.", "threshold_shift_of_all_cells_V": {"mean": -0.063, "standard_error": 0.062, "cells": 128, "mean_from_the_stack_with_no_layer": 0.15}, "r2SCAN": {"vacuum_step_hafnia_less_silica_eV": -2.008, "slab_gap_eV": 3.649, "highest_filled_state_shares": {"Si": 0.02, "O": 0.95, "Hf": 0.01, "Ho": 0.02}, "lowest_empty_state_shares": {"Si": 0.0, "O": 0.4, "Hf": 0.6, "Ho": 0.0}, "threshold_shift_V": 0.477, "largest_force_left_eV_per_angstrom": 0.147, "dopants": {"Ho": {"effective_coordination_number": 4.62, "oxygen_bond_angstrom": 2.214, "share_of_its_oxygens_on_Si": 0.29, "share_of_its_oxygens_on_Hf": 0.82}}, "Si_O_Si_bridges": 44, "oxygens_on_one_Si": 8, "O_O_bonds": 0}, "structure_from_the_learned_potentials": {"cell_angstrom": [10.5, 10.5, 28.0], "elements": "Si O O Si O O O O O O O O O O Si O O O O Si O Si O Si O O O Si O O Si O Si Si O O O O O Si O O Si Si Si Si Si O O O O O O Si Si O O O Si Si Si Si O O O O O O Si Si O O O O Hf O O Hf Hf O O Hf O O O O O Hf Hf O O Hf Hf O O Hf O O O O O Hf O O O Hf Hf Hf O O Hf O O O Hf O O O O O O O O Hf O Hf Hf Hf Hf O O O O O O O O Hf Hf Hf Hf O O O O O O Ho O Ho Ho Ho O O", "tags": "1001111100110100100000001010110110011001000101000001100100111100111110012212212222211111122211212111212122211212122211221122112121112212122211111111111111", "positions_angstrom": [[5.717, 5.276, 9.954], [6.033, 1.217, 6.352], [3.886, 8.082, 8.668], [4.628, 4.09, 12.437], [1.714, 1.046, 12.238], [0.907, 6.284, 11.867], [10.037, 0.728, 9.94], [7.139, 4.6, 10.39], [4.447, 2.524, 8.079], [1.002, 2.716, 5.316], [3.785, 2.648, 12.436], [8.17, 2.132, 11.473], [8.086, 0.843, 8.038], [1.314, 7.84, 9.69], [3.244, 1.565, 8.609], [6.092, 9.52, 7.885], [1.403, 3.63, 11.61], [9.304, 9.105, 8.087], [6.905, 5.936, 6.081], [1.547, 9.244, 5.919], [5.449, 5.414, 8.331], [9.769, 4.477, 8.548], [0.288, 3.91, 7.448], [2.596, 6.413, 6.042], [7.046, 10.478, 13.816], [10.462, 9.365, 5.64], [8.076, 10.08, 10.467], [6.982, 0.121, 7.055], [6.059, 4.107, 13.243], [4.678, 4.376, 10.794], [2.14, 1.703, 5.93], [9.391, 4.442, 11.772], [8.257, 7.878, 15.588], [4.805, 9.402, 8.856], [7.857, 9.764, 5.986], [9.011, 3.302, 9.339], [3.611, 5.115, 13.113], [8.753, 5.523, 7.858], [1.642, 5.239, 5.444], [2.433, 2.342, 11.598], [5.622, 3.816, 6.18], [9.032, 7.354, 6.024], [8.516, 5.862, 6.294], [8.988, 0.722, 11.257], [4.952, 2.414, 6.528], [0.851, 10.328, 12.86], [9.152, 8.893, 6.452], [4.192, 6.049, 6.023], [2.104, 0.169, 5.378], [2.278, 7.878, 5.337], [9.487, 4.816, 5.433], [2.782, 1.969, 10.07], [0.984, 8.947, 12.0], [5.515, 5.344, 6.696], [2.284, 7.912, 8.42], [5.105, 9.332, 10.43], [2.138, 6.531, 7.597], [2.01, 1.713, 7.566], [8.927, 10.369, 9.052], [1.584, 7.646, 11.268], [0.411, 4.864, 11.249], [8.346, 3.612, 10.788], [3.814, 0.082, 8.446], [1.738, 9.137, 7.523], [0.233, 5.16, 9.668], [3.182, 7.558, 11.371], [5.651, 6.779, 10.564], [7.39, 7.451, 14.27], [4.749, 7.944, 11.227], [0.465, 4.179, 5.858], [3.65, 2.209, 5.581], [5.108, 8.278, 12.728], [7.3, 10.086, 22.618], [2.052, 3.075, 22.635], [7.545, 8.474, 18.586], [2.052, 10.079, 22.623], [4.496, 6.572, 22.684], [2.62, 8.361, 18.686], [5.924, 3.075, 21.144], [9.74, 3.079, 22.681], [7.3, 3.082, 22.611], [0.679, 10.08, 21.152], [9.741, 6.582, 22.675], [1.212, 4.586, 16.808], [1.343, 8.537, 17.07], [8.617, 10.285, 18.541], [3.282, 1.242, 16.857], [5.989, 8.959, 14.242], [7.462, 4.668, 18.467], [2.052, 6.582, 22.634], [4.496, 3.07, 22.679], [0.682, 3.081, 21.16], [2.548, 4.742, 18.546], [10.197, 1.211, 16.61], [10.065, 4.83, 20.866], [4.732, 10.465, 17.137], [2.088, 8.327, 20.672], [0.915, 10.197, 19.013], [6.122, 10.025, 18.926], [3.878, 4.865, 16.972], [7.336, 8.329, 20.667], [0.226, 6.519, 16.998], [10.063, 8.331, 20.86], [1.104, 6.534, 18.897], [2.091, 4.832, 20.679], [8.594, 8.33, 22.249], [3.344, 1.322, 22.257], [7.257, 1.366, 18.55], [6.616, 5.15, 16.683], [7.338, 4.837, 20.662], [2.394, 1.472, 18.626], [4.495, 10.072, 22.682], [1.457, 6.716, 15.327], [9.741, 10.08, 22.674], [8.591, 1.33, 22.246], [7.335, 1.33, 20.66], [0.859, 2.96, 18.832], [6.508, 6.611, 18.898], [10.064, 1.333, 20.862], [4.808, 1.323, 20.86], [6.578, 0.972, 16.701], [8.825, 3.272, 15.386], [4.814, 4.826, 20.869], [3.344, 8.322, 22.257], [6.212, 3.101, 19.022], [5.011, 6.519, 17.145], [8.592, 4.83, 22.249], [10.234, 9.858, 17.415], [5.926, 10.076, 21.149], [3.442, 3.068, 19.027], [9.04, 9.319, 15.632], [4.513, 9.86, 15.222], [2.088, 1.335, 20.672], [4.812, 8.324, 20.866], [9.351, 7.94, 17.896], [7.301, 6.581, 22.628], [9.325, 5.095, 17.795], [0.682, 6.58, 21.157], [5.93, 6.576, 21.154], [3.347, 4.823, 22.262], [10.104, 3.252, 17.108], [3.491, 10.222, 18.903], [6.907, 8.15, 16.615], [4.341, 6.898, 15.293], [1.251, 9.986, 14.352], [8.58, 2.818, 18.318], [9.751, 0.371, 12.674], [7.515, 4.942, 14.673], [4.122, 8.469, 17.289], [2.895, 5.177, 15.053], [2.656, 8.555, 15.224], [8.381, 1.005, 15.031], [9.15, 6.535, 15.649], [3.658, 6.544, 18.794]]}, "structure_after_r2SCAN": {"cell_angstrom": [10.5, 10.5, 28.0], "elements": "Si O O Si O O O O O O O O O O Si O O O O Si O Si O Si O O O Si O O Si O Si Si O O O O O Si O O Si Si Si Si Si O O O O O O Si Si O O O Si Si Si Si O O O O O O Si Si O O O O Hf O O Hf Hf O O Hf O O O O O Hf Hf O O Hf Hf O O Hf O O O O O Hf O O O Hf Hf Hf O O Hf O O O Hf O O O O O O O O Hf O Hf Hf Hf Hf O O O O O O O O Hf Hf Hf Hf O O O O O O Ho O Ho Ho Ho O O", "tags": "1001111100110100100000001010110110011001000101000001100100111100111110012212212222211111122211212111212122211212122211221122112121112212122211111111111111", "positions_angstrom": [[5.708, 5.298, 9.98], [6.033, 1.217, 6.352], [3.886, 8.082, 8.668], [4.49, 4.214, 12.537], [1.774, 1.056, 12.282], [0.912, 6.279, 11.858], [10.063, 0.723, 9.887], [7.052, 4.472, 10.423], [4.447, 2.524, 8.079], [1.002, 2.716, 5.316], [3.804, 2.698, 12.415], [8.262, 2.113, 11.479], [8.086, 0.843, 8.038], [1.344, 7.897, 9.726], [3.244, 1.565, 8.609], [6.092, 9.52, 7.885], [1.377, 3.606, 11.575], [9.304, 9.105, 8.087], [6.905, 5.936, 6.081], [1.547, 9.244, 5.919], [5.449, 5.414, 8.331], [9.769, 4.477, 8.548], [0.288, 3.91, 7.448], [2.596, 6.413, 6.042], [6.954, 11.029, 13.739], [10.462, 9.365, 5.64], [8.094, 10.082, 10.453], [6.982, 0.121, 7.055], [5.9, 4.334, 13.38], [4.584, 4.595, 10.91], [2.14, 1.703, 5.93], [9.383, 4.464, 11.734], [7.879, 8.207, 15.741], [4.805, 9.402, 8.856], [7.857, 9.764, 5.986], [9.0, 3.307, 9.326], [3.354, 5.058, 13.276], [8.753, 5.523, 7.858], [1.642, 5.239, 5.444], [2.445, 2.355, 11.598], [5.622, 3.816, 6.18], [9.032, 7.354, 6.024], [8.516, 5.862, 6.294], [9.048, 0.698, 11.226], [4.952, 2.414, 6.528], [0.916, 10.318, 12.878], [9.152, 8.893, 6.452], [4.192, 6.049, 6.023], [2.104, 0.169, 5.378], [2.278, 7.878, 5.337], [9.487, 4.816, 5.433], [2.8, 1.957, 10.078], [1.314, 8.898, 12.148], [5.515, 5.344, 6.696], [2.284, 7.912, 8.42], [5.103, 9.33, 10.427], [2.138, 6.531, 7.597], [2.01, 1.713, 7.566], [8.934, 10.37, 9.035], [1.693, 7.592, 11.275], [0.408, 4.864, 11.227], [8.349, 3.588, 10.784], [3.814, 0.082, 8.446], [1.738, 9.137, 7.523], [0.238, 5.173, 9.652], [3.276, 7.309, 11.223], [5.809, 6.825, 10.559], [7.029, 8.022, 14.387], [4.778, 7.909, 11.188], [0.465, 4.179, 5.858], [3.65, 2.209, 5.581], [4.942, 8.367, 12.702], [7.08, 10.259, 22.751], [1.832, 3.248, 22.768], [7.342, 8.656, 18.748], [1.832, 10.252, 22.756], [4.275, 6.745, 22.817], [2.342, 8.545, 18.789], [5.704, 3.248, 21.277], [9.519, 3.252, 22.814], [7.079, 3.255, 22.744], [0.459, 10.253, 21.284], [9.521, 6.755, 22.808], [0.947, 4.775, 16.942], [1.082, 8.728, 17.146], [8.408, 10.487, 18.699], [3.096, 1.35, 16.967], [5.798, 9.523, 13.959], [7.197, 4.858, 18.602], [1.832, 6.755, 22.767], [4.275, 3.243, 22.812], [0.461, 3.254, 21.293], [2.292, 4.928, 18.669], [9.981, 1.436, 16.748], [9.844, 5.003, 20.999], [4.541, 10.576, 17.226], [1.868, 8.5, 20.804], [0.714, 10.348, 19.138], [5.902, 10.206, 19.047], [3.606, 5.01, 17.113], [7.116, 8.502, 20.799], [-0.077, 6.724, 17.076], [9.843, 8.504, 20.993], [0.854, 6.723, 18.984], [1.871, 5.005, 20.811], [8.374, 8.503, 22.381], [3.124, 1.495, 22.39], [7.038, 1.547, 18.702], [6.339, 5.323, 16.818], [7.118, 5.01, 20.795], [2.212, 1.627, 18.75], [4.275, 10.245, 22.815], [1.168, 6.865, 15.434], [9.521, 10.253, 22.807], [8.371, 1.503, 22.378], [7.115, 1.504, 20.793], [0.635, 3.137, 18.978], [6.273, 6.769, 19.066], [9.843, 1.506, 20.994], [4.588, 1.496, 20.993], [6.382, 1.15, 16.827], [8.547, 3.508, 15.564], [4.593, 4.999, 21.002], [3.124, 8.495, 22.39], [5.981, 3.272, 19.156], [4.732, 6.682, 17.245], [8.371, 5.003, 22.382], [10.007, 10.07, 17.535], [5.706, 10.249, 21.282], [3.205, 3.241, 19.139], [8.677, 9.638, 15.852], [4.42, 9.976, 15.275], [1.868, 1.508, 20.805], [4.592, 8.497, 20.999], [9.138, 8.158, 18.03], [7.081, 6.754, 22.761], [9.046, 5.302, 17.882], [0.462, 6.754, 21.29], [5.71, 6.749, 21.287], [3.127, 4.996, 22.395], [9.883, 3.445, 17.287], [3.295, 10.374, 19.022], [6.632, 8.277, 16.876], [4.002, 6.942, 15.415], [1.176, 10.094, 14.426], [8.347, 3.012, 18.478], [9.832, 0.218, 12.56], [7.275, 5.125, 14.861], [3.8, 8.634, 17.326], [2.605, 5.298, 15.19], [2.469, 8.649, 15.349], [8.067, 1.311, 15.294], [8.771, 6.848, 15.729], [3.412, 6.741, 18.91]]}, "notes_on_the_results": {"known_limit": "Where our DFT code holds a lanthanide's 4f shell in the core, it uses pslibrary's PAW files with an added f projector. That projector was set by agreement with VASP, so a repeat in VASP isn't wholly independent. "}, "run_times": ["melt and quench of 2 cells with the learned potential PET-MAD, 64 runs (154 atoms): 1,901 to 5,498 s each on 4 vCPUs (AMD EPYC, Intel Xeon).", "r²SCAN relaxation in our DFT code, 128 runs (154 atoms): 103 to 530 s each on 16 vCPUs (AMD EPYC, Intel Xeon).", "HSE06 single point in our DFT code, 4 runs (154 atoms): 610 to 1,066 s each on 16 vCPUs (AMD EPYC, Intel Xeon)."]}